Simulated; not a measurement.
{"formula": "Ni3Pd", "space_group": "Pm-3m", "property": "surface energy and work function", "of": {"face": "(1 0 0)", "terminations": ["NiPd, with 2 Ni at 1.80 Å beneath it as cut", "2 Ni, with NiPd at 1.81 Å beneath it as cut"]}, "method": {"name": "r²SCAN on a slab", "program": "dft", "known_error": "In our r²SCAN tests on four faces of Fe and Ni, work functions were 0.25 to 1.0 eV too low, and Fe's mean surface energy matched measurement; other magnets' are untested."}, "notes": ["The slab was started in the crystal's magnetic order, and no other was tried at the face.", "The surface stress is rough: in our test on one face of a metal, it went from 0.8 to 1.9 N/m with the mesh and the thickness.", "The moments are sizes, for each element's outermost atoms, however deep those lie. Each is within a sphere whose radius is about 0.4 of its atom's shortest bond, so a change in that bond at the face changes the value by that alone.", "The cut breaks 30.7 Ni–Ni (2.55 Å) and 30.7 Ni–Pd (2.55 Å) bonds per nm², for the two new faces together.", "The slab's two sides differ, so its energy and stress are their means, and any pair of numbers is in the order of the terminations.", "The slab is bare and stoichiometric. A learned potential (PET-OMat) chose its cut and starting positions, from which r²SCAN relaxed it, with its middle held. A reconstruction may have been missed, and no other thickness was tried.", "The remaining notes are on the crystal's structure and ground state.", "r²SCAN can give a metal moments that are too large, or that the real one lacks, and can choose the wrong order."], "structure": {"cell": {"a": 3.608}, "sites": [["Ni", "3c", 0, 0.5, 0.5], ["Pd", "1a", 0, 0, 0]], "relaxed_in": "r²SCAN", "starting_structure": "a calculated one from the Alexandria database", "slab": {"atoms": 12, "thickness_A": 10.8, "surface_cell": {"a": 3.61, "b": 3.61, "gamma": 90.0}}}, "values": {"mean_surface_energy_J_per_m2": 2.21, "work_function_eV": [4.88, 4.92], "mean_tensile_surface_stress_averaged_over_directions_N_per_m": 2.1, "outer_atoms_move_out_from_slab_middle_A": [{"Ni": -0.18, "Pd": 0.03}, {"Ni": -0.05}], "moment_within_spheres_of_topmost_atoms_μB": [{"Ni": 0.94, "Pd": 0.27}, {"Ni": 0.93, "Pd": 0.32}], "their_moment_within_spheres_in_the_crystal_μB": [{"Ni": 0.88, "Pd": 0.31}, {"Ni": 0.88, "Pd": 0.31}]}, "ground_state": {"method": "r²SCAN", "program": "dft", "energy_above_hull_meV_per_atom": 44, "magnetic_order": "ferromagnetic"}, "run_times": {"this_property": ["The learned potential PET-OMat, first guess at the structure, which DFT may not use (4 atoms): 13 s on 4 vCPUs (AMD EPYC).", "The learned potential PET-OMat, screening and relaxations of candidate slabs, 3 runs (at most 96 atoms): from 30 s (1 face) to 96 s (8 faces) on 16 vCPUs (AMD EPYC), summing to 2.7 min.", "r²SCAN relaxation in a fixed cell, 4 runs (spin-polarised, cell with vacuum): from 19 s (12 atoms, 100 k-points, 4 steps) to 2.3 min (40 atoms, 40 k-points, 6 steps) on 16 vCPUs (AMD EPYC), summing to 4.0 min.", "r²SCAN single point, 5 runs (spin-polarised): from 32 s (20 atoms, 121 k-points, cell with vacuum) to 3.0 min (40 atoms, 88 k-points, cell with vacuum) on 16 vCPUs (AMD EPYC), summing to 6.6 min.", "r²SCAN single point, 3 runs (4 atoms, spin-polarised): from 21 s (4,050 k-points) to 72 s (4,290 k-points) on 4 vCPUs (AMD EPYC), summing to 2.5 min.", "Together these used 3.7 vCPU-hours.", "These runs were for 4 cuts of its faces together."]}}